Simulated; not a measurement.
{"formula": "TmMgIn", "space_group": "P-62m", "property": "orbital make-up of the electronic states", "method": {"name": "r²SCAN, with Löwdin's projections of the states", "program": "our DFT code", "known_error": "In our tests on 61 crystals, our DFT code and VASP agreed within 0.05 eV on a centre and 1 point on a share nine times in ten, but another choice of orbitals often changes a share by 10 to 60% of itself, and typically moves a centre by 0.1 eV, or by 0.3 for an early metal's d and 0.7 for a metal's p."}, "notes": ["Our DFT code projects the states on free atoms' orbitals, made orthogonal by Löwdin's method, and our own script averages over energy, so counts and shares are approximate.", "A shell's centre is the mean energy of the middle 80% of its filled states, over all its element's atoms, and its marks are the means around their 10% and 90% points. Its count includes its share of the bonds, so a formally empty shell has one too.", "Energies are from the Fermi level, and states are counted down to −17 eV. A shell may have gaps between its marks, so its centre is a mean and needn't be a level. Weight in a distant band can pull a mark far out, and the centre too.", "Densities of states are of both spins, and are converged to about 5%, except beside narrow peaks and in dips. Those at the Fermi level are averaged over about 0.1 eV, so beside a steep edge they take in its tail.", "The rest of the states lies in shells that aren't named, such as most elements' outer s, or in no orbital, as between the atoms. Most metals' empty p shells aren't projected on, so their neighbours' counts and shares take in part of that weight.", "The d shell of Tm is wide enough to take in part of the neighbours' states, so its weight in the filled states and at the Fermi level can be too high.", "These states are calculated without spin–orbit coupling, which would split In 5p.", "The remaining notes are on the crystal's structure and ground state.", "Tm is calculated as trivalent, with its 4f electrons held in the core, so their moment and levels are left out. Its PAW file is pslibrary's, regenerated with an added f projector that was set by agreement with VASP."], "values": {"filled_shells": {"Tm 5d": {"electrons_per_atom": 2.1, "centre_eV": -1.94, "lower_mark_eV": -5.4, "upper_mark_eV": -0.6}, "In 5s": {"electrons_per_atom": 1.3, "centre_eV": -6.12, "lower_mark_eV": -7.5, "upper_mark_eV": -3.1}, "In 5p": {"electrons_per_atom": 3.2, "centre_eV": -2.13, "lower_mark_eV": -4.4, "upper_mark_eV": -0.8}}, "states_at_the_fermi_level_per_eV_per_atom": 0.13, "mean_states_per_eV_per_atom_in_ranges_from_the_fermi_level": {"−1.5 to 0 eV": 0.56, "−0.3 to 0 eV": 0.11, "0 to 0.3 eV": 0.25, "0 to 1.5 eV": 0.66}, "shares_at_the_fermi_level_percent": {"Tm 5d": 62, "In 5p": 24, "the rest": 14}, "states_at_the_fermi_level_per_eV_per_atom_of_its_element": {"Tm 5d": 0.24, "In 5s": 0.002, "In 5p": 0.093}}, "structure": {"cell": {"a": 7.422, "c": 4.621}, "sites": [["Tm", "3f", 0.4362, 0, 0], ["Mg", "3g", 0.7585, 0, 0.5], ["In", "1a", 0, 0, 0], ["In", "2d", "1/3", "2/3", 0.5]], "relaxed_in": "r²SCAN", "starting_structure": "a calculated one from the Materials Project"}, "ground_state": {"method": "r²SCAN", "program": "our DFT code", "energy_above_hull_meV_per_atom": 0, "magnetic_order_without_4f_moments": "none"}, "notes_on_the_results": {"notes": ["Within 1.5 eV of the Fermi level the density of states, per eV and atom and averaged over about 0.1 eV, is highest (0.88) at −1.40 eV. It stays above half of that from −2.12 to −0.48 eV, which reaches beyond those 1.5 eV. Within 1.5 eV of the Fermi level it is lowest (0.11) at −0.15 eV."]}, "run_times": {"this_property": ["Our DFT code, r²SCAN single point with density of states (9 atoms, 288 k-points, 1,400-point k-mesh for the density of states): 24 s on 16 vCPUs (AMD EPYC)."]}}